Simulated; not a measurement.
{"material": "amorphous Ge₀.₉Al₀.₁O₁.₉₅ on InAs", "family": "amorphous insulators on silicon, germanium and other cubic channels", "design": {"channel": "InAs", "host": "Ge", "guest": "Al", "share": 0.1, "nitrogen": 0}, "what": "one periodic stack of amorphous Ge₀.₉Al₀.₁O₁.₉₅ and InAs(001), with two interfaces", "formula": "Al6In48As40Ge52O125", "method": "A stack is periodic, with two abrupt interfaces on InAs(001), and has no native oxide, interlayer, hydrogen or fixed charge. Both of the channel's faces end in In. The insulator has just enough extra anions to take the electrons of the faces' cut bonds. The insulator was melted and quenched between the faces by the learned potential PET-MAD, with every mass set to 25 u, under restraints that keep the channel whole, its back bonds free of anions, the anions apart and the film unpolarised. Then r²SCAN relaxed it for up to about eight steps at one k-point, with the channel's inner planes held, and lined up the two sides by the potentials at their atoms. The insulator's edges are medians over 6 cells of the glass alone, which PET-MAD quenched and r²SCAN relaxed. They are from PBE0 with 1/ε∞ of exact exchange, in one snapshot of PET-MAD's zero-point and 300 K vibrations. The channel's edges are HSE06's at r²SCAN's lattice, with the valence edge raised as spin–orbit coupling raises r²SCAN's. The code is our DFT code, but for the channel's lattice and spin–orbit shift and the glass's ε∞, which are VASP's.", "check_against_measurements": {"summary": "This method failed its check, against internal photoemission from one group on 12 channels and photoemission from seven groups on silicon. Between channels, a change in the insulator's conduction edge over the channel's valence edge was 0.68 eV off (root mean square), where 0.5 was allowed and predicting no change gives 0.70. A change of insulator was 0.69 eV off for electrons, against 0.64, and 0.87 for holes, against 0.92. Without silica, both were about twice as far off as predicting no change. Against internal photoemission, the conduction edges of insulators other than silica lay 0.5 eV too low on silicon, on average, and 0.5 eV too high on germanium. Barriers for holes were 0.7 eV too high on average, and Al₂O₃'s and HfO₂'s on silicon 0.9 to 2.3 eV too high. Nine of the alloy channels weren't compared, SiGe among them. The channel's gap, which the barrier for electrons subtracts, is unchecked, as are the density, the permittivity and the bonds.", "properties": {}}, "caveats": ["The potential feels no long-range field, and it sets where the ions near the interface end up, and so the interface's dipole. Melting eight pairs again in r²SCAN moved their mean barriers by up to 0.7 eV, and the standard errors leave that out.", "A stack has a gap if r²SCAN gives it over 0.3 eV at its one k-point. The others are averaged in, and the mean is unsound if they are the majority.", "By our own rule, a cell is partly crystallised if its cations' strongest Bragg peak is over half a perfect crystal's. Glassy ones have 0.15 to 0.4 of it, and some lie between.", "The hybrid's gaps of these glasses can miss those of real films by about 2 eV either way. Silica's is 9.9 eV against a measured 8.9 (Afanas'ev and Stesmans, 2000)."], "this_stack": {"electron_barrier_ev": 3.254, "hole_barrier_ev": 3.262, "r2scan_gap_at_one_k_point_ev": 0.203}, "mean_of_all_stacks": {"electron_barrier_ev": 2.31, "hole_barrier_ev": 4.208, "percent_with_a_gap": 80.0}, "partly_crystallised": false, "strongest_bragg_peak_of_the_cations": 0.208, "mean_atom_of_the_channel_faces": {"bonds_to_insulator_anions": 2.875, "bonds_to_insulator_cations": 0.188, "bonds_along_the_face": 0.0, "share_with_under_four_bonds": 0.0}, "largest_force_left_ev_angstrom": 0.556, "quench_ps": 14.1, "structure_from_learned_potential": {"lattice_angstrom": [[12.219, 0.0, 0.0], [0.0, 12.219, 0.0], [0.0, 0.0, 38.002]], "sites_fractional": [["In", 0.9861, 0.0126, 0.4038], ["In", 0.3268, 0.2722, 0.418], ["In", 0.9946, 0.4573, 0.4066], ["In", 0.2588, 0.7525, 0.3975], ["In", 0.4717, 0.9971, 0.4091], ["In", 0.754, 0.2748, 0.3866], ["In", 0.4931, 0.4924, 0.4026], ["In", 0.7728, 0.7697, 0.3982], ["As", 0.1388, 0.3646, 0.3648], ["As", 0.3809, 0.1386, 0.3633], ["As", 0.1299, 0.8957, 0.3618], ["As", 0.3782, 0.6227, 0.3584], ["As", 0.6198, 0.3977, 0.3549], ["As", 0.8748, 0.1271, 0.3563], ["As", 0.6232, 0.8871, 0.3645], ["As", 0.8866, 0.6177, 0.365], ["In", 0.01, 0.2584, 0.3213], ["In", 0.2566, 0.0108, 0.3218], ["In", 0.0071, 0.7566, 0.3242], ["In", 0.244, 0.4984, 0.322], ["In", 0.502, 0.2512, 0.3203], ["In", 0.7458, 0.9968, 0.3203], ["In", 0.5052, 0.7557, 0.3226], ["In", 0.763, 0.5157, 0.3196], ["As", 0.125, 0.125, 0.2813], ["As", 0.375, 0.375, 0.2813], ["As", 0.125, 0.625, 0.2813], ["As", 0.375, 0.875, 0.2813], ["As", 0.625, 0.125, 0.2813], ["As", 0.875, 0.375, 0.2813], ["As", 0.625, 0.625, 0.2813], ["As", 0.875, 0.875, 0.2813], ["In", 0.0, 0.0, 0.2411], ["In", 0.25, 0.25, 0.2411], ["In", 0.0, 0.5, 0.2411], ["In", 0.25, 0.75, 0.2411], ["In", 0.5, 0.0, 0.2411], ["In", 0.75, 0.25, 0.2411], ["In", 0.5, 0.5, 0.2411], ["In", 0.75, 0.75, 0.2411], ["As", 0.125, 0.375, 0.201], ["As", 0.375, 0.125, 0.201], ["As", 0.125, 0.875, 0.201], ["As", 0.375, 0.625, 0.201], ["As", 0.625, 0.375, 0.201], ["As", 0.875, 0.125, 0.201], ["As", 0.625, 0.875, 0.201], ["As", 0.875, 0.625, 0.201], ["In", 0.0, 0.25, 0.1608], ["In", 0.25, 0.0, 0.1608], ["In", 0.0, 0.75, 0.1608], ["In", 0.25, 0.5, 0.1608], ["In", 0.5, 0.25, 0.1608], ["In", 0.75, 0.0, 0.1608], ["In", 0.5, 0.75, 0.1608], ["In", 0.75, 0.5, 0.1608], ["As", 0.125, 0.125, 0.1206], ["As", 0.375, 0.375, 0.1206], ["As", 0.125, 0.625, 0.1206], ["As", 0.375, 0.875, 0.1206], ["As", 0.625, 0.125, 0.1206], ["As", 0.875, 0.375, 0.1206], ["As", 0.625, 0.625, 0.1206], ["As", 0.875, 0.875, 0.1206], ["In", 0.997, 0.004, 0.0801], ["In", 0.2595, 0.2433, 0.0806], ["In", 0.0058, 0.4928, 0.0848], ["In", 0.2554, 0.7511, 0.0782], ["In", 0.5033, 0.9958, 0.0796], ["In", 0.7568, 0.2446, 0.0775], ["In", 0.4919, 0.5073, 0.0802], ["In", 0.7475, 0.7537, 0.0807], ["As", 0.1198, 0.3636, 0.0463], ["As", 0.3873, 0.1275, 0.0369], ["As", 0.135, 0.8939, 0.0399], ["As", 0.3738, 0.6262, 0.035], ["As", 0.6331, 0.3931, 0.0448], ["As", 0.8847, 0.1202, 0.0353], ["As", 0.6267, 0.8743, 0.0379], ["As", 0.8935, 0.63, 0.0484], ["In", 0.0025, 0.275, 0.993], ["In", 0.2338, 0.0382, 0.9964], ["In", 0.013, 0.7534, 0.0065], ["In", 0.2052, 0.5074, 0.0034], ["In", 0.5308, 0.255, 0.0033], ["In", 0.7672, 0.98, 0.9929], ["In", 0.5395, 0.723, 0.9918], ["In", 0.7753, 0.513, 0.006], ["O", 0.5776, 0.5733, 0.4414], ["O", 0.2433, 0.8531, 0.6821], ["O", 0.4535, 0.5821, 0.958], ["Al", 0.268, 0.3946, 0.8847], ["O", 0.5393, 0.8183, 0.575], ["O", 0.2589, 0.13, 0.8204], ["Ge", 0.9498, 0.6083, 0.4886], ["O", 0.3699, 0.6901, 0.6421], ["Ge", 0.8459, 0.2195, 0.4545], ["Ge", 0.9915, 0.5178, 0.9419], ["O", 0.7828, 0.6843, 0.5641], ["O", 0.5173, 0.5442, 0.8111], ["Ge", 0.1291, 0.3078, 0.6466], ["O", 0.3835, 0.8545, 0.4172], ["O", 0.6103, 0.5983, 0.521], ["O", 0.2049, 0.4742, 0.8537], ["Ge", 0.23, 0.4563, 0.5925], ["O", 0.1645, 0.1961, 0.9797], ["O", 0.7411, 0.079, 0.555], ["O", 0.0222, 0.2525, 0.7327], ["O", 0.135, 0.941, 0.5276], ["Al", 0.985, 0.307, 0.7777], ["Al", 0.2652, 0.0154, 0.8484], ["O", 0.9807, 0.7379, 0.5943], ["O", 0.9909, 0.2872, 0.6426], ["O", 0.7007, 0.2174, 0.4391], ["Ge", 0.1977, 0.4507, 0.8091], ["Ge", 0.3029, 0.8185, 0.6406], ["O", 0.2158, 0.5823, 0.7896], ["O", 0.8747, 0.9702, 0.8811], ["O", 0.8446, 0.5834, 0.805], ["Ge", 0.6639, 0.8822, 0.4755], ["Ge", 0.4212, 0.6083, 0.6074], ["O", 0.9237, 0.9972, 0.5169], ["O", 0.3848, 0.1099, 0.4435], ["O", 0.675, 0.1793, 0.9855], ["Ge", 0.4425, 0.1032, 0.9087], ["O", 0.2321, 0.4445, 0.5469], ["Ge", 0.1304, 0.9581, 0.9188], ["O", 0.8235, 0.7848, 0.8436], ["Ge", 0.7578, 0.6693, 0.8264], ["O", 0.2742, 0.8972, 0.8221], ["Ge", 0.7905, 0.7314, 0.9579], ["O", 0.0672, 0.9405, 0.4548], ["Ge", 0.4062, 0.8115, 0.463], ["Ge", 0.8239, 0.2316, 0.8368], ["O", 0.4805, 0.2239, 0.8165], ["O", 0.9669, 0.0928, 0.6814], ["Ge", 0.8015, 0.0716, 0.5143], ["O", 0.6171, 0.0088, 0.6133], ["Ge", 0.6432, 0.6754, 0.6406], ["O", 0.9736, 0.4774, 0.6954], ["O", 0.6886, 0.7976, 0.7136], ["O", 0.0824, 0.5918, 0.9155], ["O", 0.2977, 0.3545, 0.7959], ["O", 0.5488, 0.1845, 0.8921], ["O", 0.0843, 0.3502, 0.499], ["O", 0.5272, 0.9129, 0.4603], ["O", 0.5484, 0.6349, 0.7426], ["O", 0.1401, 0.567, 0.598], ["O", 0.6965, 0.5906, 0.8602], ["O", 0.6494, 0.8804, 0.8857], ["Ge", 0.4251, 0.4394, 0.95], ["O", 0.6516, 0.7309, 0.8014], ["Ge", 0.7496, 0.0299, 0.5987], ["Ge", 0.7698, 0.2592, 0.9636], ["O", 0.1877, 0.5857, 0.7161], ["O", 0.8906, 0.6014, 0.963], ["O", 0.3952, 0.918, 0.629], ["O", 0.5121, 0.0057, 0.9364], ["O", 0.37, 0.1817, 0.9421], ["O", 0.465, 0.7543, 0.5023], ["O", 0.5295, 0.1944, 0.4935], ["O", 0.3624, 0.4752, 0.9104], ["Ge", 0.0935, 0.6889, 0.6166], ["O", 0.1192, 0.7173, 0.4255], ["Ge", 0.6707, 0.6544, 0.7189], ["O", 0.0611, 0.6565, 0.6603], ["Ge", 0.1568, 0.6992, 0.9338], ["O", 0.3456, 0.932, 0.7484], ["O", 0.24, 0.976, 0.9477], ["O", 0.6389, 0.3955, 0.4848], ["O", 0.7843, 0.5911, 0.7338], ["O", 0.163, 0.2582, 0.4329], ["Ge", 0.565, 0.2541, 0.852], ["Ge", 0.0501, 0.0053, 0.4968], ["Ge", 0.6394, 0.9024, 0.6863], ["O", 0.7189, 0.0144, 0.4809], ["O", 0.3289, 0.8624, 0.5536], ["O", 0.8361, 0.3607, 0.9902], ["Ge", 0.4382, 0.7713, 0.5471], ["O", 0.8133, 0.1238, 0.6254], ["O", 0.1159, 0.1303, 0.4964], ["O", 0.6906, 0.6414, 0.978], ["Ge", 0.8502, 0.3329, 0.8979], ["O", 0.1924, 0.3228, 0.6056], ["O", 0.1766, 0.2073, 0.6773], ["Ge", 0.5814, 0.8858, 0.9258], ["Ge", 0.0794, 0.1377, 0.7034], ["O", 0.1865, 0.7981, 0.6148], ["O", 0.8754, 0.3295, 0.4251], ["O", 0.9789, 0.7496, 0.4841], ["O", 0.3469, 0.2905, 0.8672], ["O", 0.6326, 0.5988, 0.6785], ["Ge", 0.8414, 0.7645, 0.5968], ["O", 0.0218, 0.5558, 0.5252], ["O", 0.4992, 0.3193, 0.4278], ["O", 0.5642, 0.6034, 0.6105], ["Ge", 0.8911, 0.0694, 0.9161], ["Ge", 0.7249, 0.6841, 0.5228], ["Ge", 0.7931, 0.8537, 0.8822], ["Ge", 0.0247, 0.8019, 0.4442], ["O", 0.2869, 0.7043, 0.9154], ["O", 0.8244, 0.2095, 0.4999], ["O", 0.1469, 0.6658, 0.98], ["O", 0.0054, 0.6379, 0.7564], ["O", 0.7177, 0.7868, 0.4476], ["O", 0.6709, 0.8455, 0.9606], ["O", 0.9108, 0.2115, 0.8024], ["O", 0.3529, 0.0634, 0.5217], ["Al", 0.8918, 0.1897, 0.6561], ["O", 0.5741, 0.3934, 0.8651], ["O", 0.9494, 0.4197, 0.9121], ["O", 0.5908, 0.8131, 0.6476], ["O", 0.9213, 0.851, 0.4148], ["Ge", 0.2752, 0.9409, 0.5203], ["O", 0.824, 0.9051, 0.598], ["Ge", 0.5679, 0.5313, 0.854], ["Ge", 0.2515, 0.2624, 0.9497], ["O", 0.2001, 0.7897, 0.7555], ["O", 0.3332, 0.4584, 0.4253], ["Ge", 0.3301, 0.5439, 0.4632], ["O", 0.8957, 0.4046, 0.7552], ["O", 0.8226, 0.7518, 0.9141], ["Ge", 0.3386, 0.2458, 0.8236], ["O", 0.3057, 0.2647, 0.4873], ["O", 0.0739, 0.3942, 0.797], ["Ge", 0.1622, 0.2507, 0.4783], ["Ge", 0.5693, 0.5235, 0.4842], ["O", 0.8284, 0.2776, 0.6888], ["O", 0.8093, 0.6069, 0.4954], ["O", 0.1444, 0.0278, 0.726], ["O", 0.9282, 0.1088, 0.4453], ["O", 0.9775, 0.5323, 0.4522], ["O", 0.3602, 0.4796, 0.6104], ["Al", 0.8874, 0.5586, 0.7625], ["O", 0.9007, 0.2065, 0.95], ["O", 0.0203, 0.0391, 0.934], ["O", 0.8777, 0.1888, 0.8831], ["Al", 0.528, 0.8994, 0.6123], ["O", 0.6888, 0.8218, 0.5166], ["O", 0.4899, 0.7725, 0.9363], ["O", 0.5342, 0.3612, 0.9606], ["Ge", 0.9201, 0.355, 0.7111], ["O", 0.8673, 0.8198, 0.9857], ["O", 0.06, 0.4427, 0.9749], ["O", 0.3863, 0.6494, 0.5649], ["O", 0.1535, 0.9882, 0.8758], ["O", 0.2917, 0.8843, 0.4786], ["Ge", 0.2285, 0.9121, 0.7224], ["O", 0.4166, 0.7445, 0.7925], ["O", 0.3773, 0.0315, 0.8768], ["O", 0.4878, 0.6262, 0.8787], ["Ge", 0.0979, 0.5394, 0.6835], ["Ge", 0.3194, 0.8419, 0.7845], ["O", 0.4291, 0.4987, 0.4929], ["O", 0.0859, 0.8207, 0.9285], ["Ge", 0.4191, 0.6519, 0.9172], ["O", 0.6882, 0.1949, 0.8343], ["O", 0.7326, 0.326, 0.924], ["O", 0.3515, 0.6783, 0.4468], ["O", 0.3114, 0.3819, 0.975], ["Ge", 0.5875, 0.2831, 0.4622], ["O", 0.1857, 0.325, 0.9159], ["O", 0.8288, 0.3661, 0.8537], ["Ge", 0.1442, 0.6445, 0.7555], ["O", 0.172, 0.4366, 0.663], ["O", 0.7821, 0.701, 0.6339], ["Ge", 0.1353, 0.4747, 0.5151], ["Ge", 0.3941, 0.1488, 0.4879], ["O", 0.7789, 0.0299, 0.9413], ["Ge", 0.5334, 0.665, 0.7866], ["O", 0.2009, 0.5453, 0.4812]]}, "structure_after_r2scan": {"lattice_angstrom": [[12.219, 0.0, 0.0], [0.0, 12.219, 0.0], [0.0, 0.0, 38.002]], "sites_fractional": [["In", 0.9896, 0.0048, 0.4067], ["In", 0.3161, 0.247, 0.4172], ["In", 0.0138, 0.3986, 0.4233], ["In", 0.2473, 0.7408, 0.3968], ["In", 0.4684, 0.972, 0.4103], ["In", 0.7521, 0.2655, 0.3904], ["In", 0.4798, 0.4751, 0.4044], ["In", 0.7761, 0.7599, 0.3985], ["As", 0.1286, 0.3633, 0.3654], ["As", 0.3843, 0.1265, 0.3619], ["As", 0.1267, 0.891, 0.3623], ["As", 0.3763, 0.6142, 0.36], ["As", 0.6215, 0.3928, 0.358], ["As", 0.874, 0.1203, 0.3594], ["As", 0.6212, 0.8793, 0.3649], ["As", 0.889, 0.6174, 0.363], ["In", 0.0026, 0.2507, 0.3222], ["In", 0.2535, 0.006, 0.3219], ["In", 0.0045, 0.7544, 0.3238], ["In", 0.2443, 0.4965, 0.3222], ["In", 0.5034, 0.2511, 0.3211], ["In", 0.7439, 0.9955, 0.3212], ["In", 0.5003, 0.7494, 0.323], ["In", 0.7612, 0.5122, 0.3206], ["As", 0.125, 0.125, 0.2813], ["As", 0.375, 0.375, 0.2813], ["As", 0.125, 0.625, 0.2813], ["As", 0.375, 0.875, 0.2813], ["As", 0.625, 0.125, 0.2813], ["As", 0.875, 0.375, 0.2813], ["As", 0.625, 0.625, 0.2813], ["As", 0.875, 0.875, 0.2813], ["In", 0.0, 0.0, 0.2411], ["In", 0.25, 0.25, 0.2411], ["In", 0.0, 0.5, 0.2411], ["In", 0.25, 0.75, 0.2411], ["In", 0.5, 0.0, 0.2411], ["In", 0.75, 0.25, 0.2411], ["In", 0.5, 0.5, 0.2411], ["In", 0.75, 0.75, 0.2411], ["As", 0.125, 0.375, 0.201], ["As", 0.375, 0.125, 0.201], ["As", 0.125, 0.875, 0.201], ["As", 0.375, 0.625, 0.201], ["As", 0.625, 0.375, 0.201], ["As", 0.875, 0.125, 0.201], ["As", 0.625, 0.875, 0.201], ["As", 0.875, 0.625, 0.201], ["In", 0.0, 0.25, 0.1608], ["In", 0.25, 0.0, 0.1608], ["In", 0.0, 0.75, 0.1608], ["In", 0.25, 0.5, 0.1608], ["In", 0.5, 0.25, 0.1608], ["In", 0.75, 0.0, 0.1608], ["In", 0.5, 0.75, 0.1608], ["In", 0.75, 0.5, 0.1608], ["As", 0.125, 0.125, 0.1206], ["As", 0.375, 0.375, 0.1206], ["As", 0.125, 0.625, 0.1206], ["As", 0.375, 0.875, 0.1206], ["As", 0.625, 0.125, 0.1206], ["As", 0.875, 0.375, 0.1206], ["As", 0.625, 0.625, 0.1206], ["As", 0.875, 0.875, 0.1206], ["In", 0.9991, 0.001, 0.0788], ["In", 0.2598, 0.2418, 0.0798], ["In", 0.0049, 0.4945, 0.0836], ["In", 0.2568, 0.7472, 0.0779], ["In", 0.5025, 0.9954, 0.0794], ["In", 0.7596, 0.2402, 0.0777], ["In", 0.4937, 0.5044, 0.0811], ["In", 0.7536, 0.7474, 0.0801], ["As", 0.1125, 0.3558, 0.046], ["As", 0.3813, 0.1191, 0.0361], ["As", 0.1273, 0.8776, 0.0384], ["As", 0.3703, 0.6129, 0.0358], ["As", 0.6213, 0.375, 0.0456], ["As", 0.8839, 0.1188, 0.0342], ["As", 0.6268, 0.8699, 0.0392], ["As", 0.8885, 0.6199, 0.0443], ["In", 0.993, 0.278, 0.9907], ["In", 0.2243, 0.0236, 0.9972], ["In", 0.008, 0.744, 0.9989], ["In", 0.2017, 0.4911, 0.0022], ["In", 0.5264, 0.2387, 0.0012], ["In", 0.7566, 0.9798, 0.9933], ["In", 0.5365, 0.7093, 1.0], ["In", 0.7605, 0.4861, 0.0077], ["O", 0.5638, 0.5519, 0.444], ["O", 0.214, 0.7944, 0.6824], ["O", 0.4267, 0.5533, 0.9586], ["Al", 0.2497, 0.353, 0.8841], ["O", 0.5211, 0.7665, 0.5771], ["O", 0.2639, 0.0781, 0.818], ["Ge", 0.9245, 0.5898, 0.4838], ["O", 0.3398, 0.6306, 0.6419], ["Ge", 0.8266, 0.1876, 0.4594], ["Ge", 0.9872, 0.5252, 0.941], ["O", 0.7764, 0.644, 0.5624], ["O", 0.468, 0.5121, 0.8192], ["Ge", 0.1034, 0.2541, 0.6453], ["O", 0.374, 0.8345, 0.4179], ["O", 0.5926, 0.5659, 0.5238], ["O", 0.181, 0.4238, 0.8522], ["Ge", 0.1926, 0.4022, 0.589], ["O", 0.1506, 0.1791, 0.9819], ["O", 0.7121, 0.0291, 0.5568], ["O", 0.9987, 0.2017, 0.7315], ["O", 0.1266, 0.9309, 0.5299], ["Al", 0.9692, 0.2625, 0.7765], ["Al", 0.2641, 0.9686, 0.848], ["O", 0.9538, 0.6962, 0.6002], ["O", 0.965, 0.2362, 0.6419], ["O", 0.6873, 0.1933, 0.4399], ["Ge", 0.1856, 0.403, 0.8076], ["Ge", 0.2759, 0.7613, 0.6412], ["O", 0.2023, 0.5369, 0.7892], ["O", 0.8466, 0.9061, 0.8877], ["O", 0.8259, 0.5489, 0.8001], ["Ge", 0.6529, 0.8526, 0.4764], ["Ge", 0.3882, 0.5578, 0.6047], ["O", 0.9092, 0.9707, 0.5209], ["O", 0.3787, 0.0832, 0.4422], ["O", 0.6682, 0.1566, 0.9858], ["Ge", 0.4232, 0.0791, 0.9095], ["O", 0.1806, 0.3802, 0.5428], ["Ge", 0.1258, 0.9362, 0.9186], ["O", 0.7857, 0.7424, 0.8423], ["Ge", 0.7329, 0.6227, 0.8231], ["O", 0.2799, 0.8453, 0.8229], ["Ge", 0.7827, 0.7271, 0.9595], ["O", 0.0609, 0.9273, 0.459], ["Ge", 0.3945, 0.7847, 0.4637], ["Ge", 0.8282, 0.2011, 0.8419], ["O", 0.4759, 0.1932, 0.8201], ["O", 0.9364, 0.0438, 0.6808], ["Ge", 0.7822, 0.037, 0.5179], ["O", 0.5875, 0.9584, 0.6153], ["Ge", 0.6089, 0.6175, 0.6407], ["O", 0.9588, 0.4219, 0.6943], ["O", 0.6381, 0.7277, 0.7184], ["O", 0.0914, 0.5782, 0.9141], ["O", 0.2891, 0.3081, 0.7968], ["O", 0.5391, 0.148, 0.8937], ["O", 0.0812, 0.347, 0.477], ["O", 0.5162, 0.8822, 0.462], ["O", 0.5355, 0.5378, 0.7473], ["O", 0.1049, 0.5157, 0.5936], ["O", 0.681, 0.5335, 0.8551], ["O", 0.6164, 0.8513, 0.886], ["Ge", 0.4101, 0.4118, 0.9465], ["O", 0.6214, 0.6776, 0.7991], ["Ge", 0.7194, 0.9811, 0.6008], ["Ge", 0.7678, 0.2193, 0.958], ["O", 0.1752, 0.5281, 0.7162], ["O", 0.914, 0.6316, 0.9632], ["O", 0.3694, 0.8601, 0.6305], ["O", 0.4923, 0.9862, 0.9396], ["O", 0.3573, 0.1654, 0.942], ["O", 0.4466, 0.7205, 0.503], ["O", 0.513, 0.1731, 0.4936], ["O", 0.3482, 0.4349, 0.9065], ["Ge", 0.0692, 0.6351, 0.6168], ["O", 0.1177, 0.7083, 0.4291], ["Ge", 0.641, 0.5823, 0.7193], ["O", 0.0488, 0.6003, 0.6608], ["Ge", 0.1661, 0.6819, 0.9342], ["O", 0.3155, 0.8902, 0.7469], ["O", 0.2323, 0.9741, 0.9463], ["O", 0.6271, 0.37, 0.4851], ["O", 0.7692, 0.536, 0.7275], ["O", 0.1477, 0.1962, 0.4281], ["Ge", 0.5587, 0.2276, 0.8559], ["Ge", 0.0343, 0.9906, 0.5007], ["Ge", 0.6042, 0.8373, 0.6912], ["O", 0.7067, 0.9846, 0.4822], ["O", 0.3206, 0.8381, 0.5543], ["O", 0.8177, 0.3335, 0.9876], ["Ge", 0.4181, 0.7334, 0.5479], ["O", 0.7827, 0.0794, 0.6256], ["O", 0.0746, 0.129, 0.5009], ["O", 0.6904, 0.6371, 0.9829], ["Ge", 0.8646, 0.3262, 0.9053], ["O", 0.1602, 0.269, 0.6031], ["O", 0.1495, 0.152, 0.6755], ["Ge", 0.5656, 0.8706, 0.9285], ["Ge", 0.0509, 0.086, 0.7022], ["O", 0.1648, 0.7414, 0.613], ["O", 0.8685, 0.3031, 0.4336], ["O", 0.9611, 0.73, 0.484], ["O", 0.3192, 0.2375, 0.869], ["O", 0.5973, 0.5378, 0.6779], ["Ge", 0.8139, 0.7164, 0.5996], ["O", 0.9916, 0.5177, 0.5181], ["O", 0.4867, 0.2983, 0.4275], ["O", 0.5309, 0.5488, 0.6093], ["Ge", 0.8826, 0.026, 0.9096], ["Ge", 0.7065, 0.6522, 0.5235], ["Ge", 0.7531, 0.8009, 0.8822], ["Ge", 0.0186, 0.7895, 0.4466], ["O", 0.2916, 0.6961, 0.9132], ["O", 0.8006, 0.1766, 0.5044], ["O", 0.1608, 0.6489, 0.98], ["O", 0.9896, 0.5866, 0.7524], ["O", 0.7101, 0.7659, 0.4464], ["O", 0.6753, 0.8532, 0.9581], ["O", 0.8968, 0.176, 0.8033], ["O", 0.3369, 0.0414, 0.5208], ["Al", 0.8632, 0.1428, 0.6562], ["O", 0.542, 0.3627, 0.8717], ["O", 0.8987, 0.4603, 0.9132], ["O", 0.562, 0.756, 0.6496], ["O", 0.9215, 0.842, 0.4155], ["Ge", 0.265, 0.9153, 0.5211], ["O", 0.7934, 0.8563, 0.6017], ["Ge", 0.5439, 0.4975, 0.8582], ["Ge", 0.2357, 0.2406, 0.9507], ["O", 0.1761, 0.7414, 0.7555], ["O", 0.3133, 0.435, 0.4264], ["Ge", 0.3173, 0.5228, 0.464], ["O", 0.8764, 0.3579, 0.7544], ["O", 0.772, 0.7008, 0.9145], ["Ge", 0.3318, 0.2003, 0.8247], ["O", 0.2869, 0.2347, 0.4823], ["O", 0.067, 0.3505, 0.7899], ["Ge", 0.1448, 0.2154, 0.4733], ["Ge", 0.554, 0.4958, 0.4859], ["O", 0.8025, 0.2324, 0.6885], ["O", 0.7851, 0.5846, 0.4918], ["O", 0.1113, 0.9726, 0.7241], ["O", 0.9098, 0.0799, 0.4487], ["O", 0.9488, 0.5376, 0.4425], ["O", 0.3265, 0.429, 0.6026], ["Al", 0.8691, 0.5118, 0.7588], ["O", 0.9224, 0.2381, 0.9392], ["O", 0.0078, 0.0098, 0.9308], ["O", 0.8784, 0.1228, 0.8769], ["Al", 0.5033, 0.8458, 0.6148], ["O", 0.6721, 0.7898, 0.5172], ["O", 0.4882, 0.7529, 0.9441], ["O", 0.5248, 0.3432, 0.9587], ["Ge", 0.8977, 0.3049, 0.7109], ["O", 0.8613, 0.8272, 0.9827], ["O", 0.0472, 0.4415, 0.9734], ["O", 0.354, 0.6147, 0.5638], ["O", 0.1484, 0.9424, 0.8744], ["O", 0.2798, 0.8581, 0.4795], ["Ge", 0.1995, 0.8603, 0.7217], ["O", 0.3982, 0.6951, 0.7767], ["O", 0.3685, 0.9933, 0.8789], ["O", 0.4981, 0.6046, 0.8863], ["Ge", 0.0841, 0.4829, 0.6839], ["Ge", 0.3018, 0.7953, 0.7823], ["O", 0.4136, 0.4667, 0.4928], ["O", 0.0885, 0.8019, 0.9349], ["Ge", 0.42, 0.6408, 0.9218], ["O", 0.6871, 0.1975, 0.8376], ["O", 0.7304, 0.2876, 0.9188], ["O", 0.3441, 0.6534, 0.4458], ["O", 0.298, 0.3606, 0.9739], ["Ge", 0.5728, 0.26, 0.4623], ["O", 0.1637, 0.2973, 0.9169], ["O", 0.8721, 0.3272, 0.8597], ["Ge", 0.1285, 0.5929, 0.7545], ["O", 0.1534, 0.3824, 0.6604], ["O", 0.7476, 0.6422, 0.6331], ["Ge", 0.1138, 0.4505, 0.5101], ["Ge", 0.3814, 0.1216, 0.4866], ["O", 0.7925, 0.0664, 0.9443], ["Ge", 0.5047, 0.6056, 0.7862], ["O", 0.1937, 0.5406, 0.4859]]}, "definitions": "The barrier for holes is the channel's valence edge less the insulator's, and that for electrons is the insulator's conduction edge less the channel's. By our own rule, the glass's valence edge passes over one filled level for every 20 anions, which in oxides usually puts it 0.2 to 0.7 eV under the highest, and with nitrogen can put it further. Its conduction edge passes over up to as many empty levels that are spread over fewer than ten atoms.", "run_times": ["r²SCAN and HSE06 on the channel's crystal in our DFT code (8 atoms): 52 s on 16 vCPUs (AMD EPYC).", "melt, quench and vibrations of the glass with PET-MAD, 6 runs (115 atoms): 907 to 3,920 s each on 4 vCPUs (AMD EPYC, Intel Xeon).", "r²SCAN relaxation of the glass in our DFT code, 6 runs (115 atoms): 128 to 476 s each on 16 vCPUs (AMD EPYC, Intel Xeon).", "levels of the glass in our DFT code, once with HSE06 and twice with dielectric-dependent PBE0, 6 runs (115 atoms): 392 to 1,211 s each on 16 vCPUs (AMD EPYC).", "melt and quench of the insulator on the channel with PET-MAD, 10 runs (271 atoms): 634 to 6,049 s each on 16 vCPUs (AMD EPYC, Intel Xeon).", "r²SCAN relaxation of the stack in our DFT code, 10 runs (271 atoms): 343 to 614 s each on 16 vCPUs (AMD EPYC, Intel Xeon)."]}